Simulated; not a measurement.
{"formula": "YBiOSe2", "space_group": "P4/nmm", "property": "refractive index and optical absorption", "method": {"name": "r²SCAN+rVV10 by independent particles, moved to HSE06's gap, without excitons, local fields, phonons or spin–orbit coupling", "program": "dft", "known_error": "In our test on PbTe, whose gap spin–orbit coupling nearly closes, this method falsely made it a solar cell of 28% efficiency."}, "notes": ["Local fields would lower the index and the absorption most for light polarised perpendicular to its layers. In our tests on four layered semiconductors, that index less the one within the layers was 0.2 to 0.6 too high, so a large birefringence may be half the real one, and a small one many times too small or of the wrong sign. If p, d or f levels of Bi form a band edge, spin–orbit coupling mixes them, which can shrink the spread between polarisations.", "The onsets share the error of HSE06's gap. In our tests on 56 compounds of Tl, Pb or Bi, HSE06 without spin–orbit coupling missed the measured gap by 0.5 eV on average, and was usually too wide.", "Coordinates of k are in the reciprocal axes of the conventional cell.", "The remaining notes are on the crystal's structure and ground state.", "The ground state's two gaps alone don't show whether spin–orbit coupling has inverted the bands.", "Without spin–orbit coupling, the gap in r²SCAN+rVV10 of a compound of Pb, Bi or Po can be far wider than the real one, as it is in PbTe and Bi₂Te₃.", "With spin–orbit coupling a gap in r²SCAN+rVV10 is usually too narrow, unless the bands are inverted, so it needn't be nearer the real one than the gap without."], "caution": "Some of these results are doubtful; see the notes after them.", "structure": {"origin_choice": 2, "cell": {"a": 3.99, "c": 14.658}, "sites": [["Y", "2c", 0.25, 0.25, 0.0733], ["Bi", "2c", 0.25, 0.25, 0.6404], ["O", "2a", 0.75, 0.25, 0], ["Se", "2c", 0.25, 0.25, 0.4014], ["Se", "2c", 0.25, 0.25, 0.8208]], "relaxed_in": "r²SCAN+rVV10", "starting_structure": "a calculated one from the Alexandria database"}, "values": {"refractive_index_at_long_wavelengths": 3.75, "electronic_permittivity": 14.4, "refractive_index_at_589_nm": 4.35, "refractive_index_at_589_nm_by_polarisation": {"across c": 4.81, "along c": 3.42}, "birefringence_at_long_wavelengths": 1.231, "birefringence_at_589_nm": 1.389, "abbe_number": null, "onset_of_direct_absorption_at_1_per_μm_eV": 1.04, "onset_above_band_gap_eV": 0.03, "onset_of_direct_absorption_at_10_per_μm_eV": 1.43, "direct_absorption_at_589_nm_per_μm": 62, "efficiency_of_an_ideal_solar_cell_0.5_μm_thick_by_direct_absorption_percent": 30.2}, "ground_state": {"method": "r²SCAN+rVV10", "program": "dft", "energy_above_hull_meV_per_atom": 56, "magnetic_order": "none"}, "notes_on_the_results": {"notes": ["Spin–orbit coupling takes much of HSE06's gap, so this spectrum, which lacks it, may be far from the real one.", "Every transition is moved up by 0.15 eV, which makes the least direct gap 1.04 eV, as in HSE06. The band gap in HSE06 is 1.01 eV, and without phonons nothing is absorbed between the two.", "The transition across r²SCAN+rVV10's least direct gap, at a point near k = (0.45, 0, 0), is allowed: its Kane energy 2|p|²/m is 1.92 eV, as a mean over polarisations (2.9 across c and 0.00 along c).", "Some polarisation reaches 1 per μm at 1.04 eV, and at 1.64 eV all of them do, a spread of 0.60 eV. By axis, it is first reached at 1.04 eV across c and 1.64 eV along c.", "Up to 8 eV, the mean ε₂, smoothed by 0.1 eV, has peaks of 24 at 2.1 eV, 10 at 4.3 eV and 8.3 at 5.4 eV.", "Light of 589 nm lies above the direct gap, so the index there is the real part of a complex one, which we haven't tested and which can change fast with the wavelength. The mean index doesn't rise from 656 nm to 486, where it is 4.64 and 2.70, so it has no Abbe number.", "The mean indices, the absorption, its onsets and the efficiency are from n and k averaged over the three principal polarisations, whose permittivities are the eigenvalues of the complex tensor. The electronic permittivity is the mean of those eigenvalues in the static limit, and so needn't be the mean index squared. At 589 nm the three polarisations have indices of 3.42, 4.81 and 4.81, and coefficients 4πk/λ of 3.8, 91 and 91 per μm. Where the polarisations differ much, a real film or powder can be far from their mean, depending on its grains' size and orientation.", "Sunlight (AM1.5G) offers 47.6 mA/cm² above the band gap of 1.01 eV, of which a film 500 nm thick on a mirror, with no reflection at its front, absorbs 45.6. With only the radiative loss of a perfect absorber with that gap, a film's efficiency would be 30.2%.", "Spin–orbit coupling, which is left out, narrows the least direct gap by 0.64 eV, and may move the onsets by as much. A solar cell's efficiency could be far from this one.", "Spin–orbit coupling may invert these bands, which would make this spectrum's edge false."]}, "run_times": {"this_property": ["HSE06 single point with band energies (10 atoms, 98 k-points, bands at 6 k-points): 39 s on 16 vCPUs (AMD EPYC).", "r²SCAN+rVV10 single point with independent-particle optics, 2 runs (10 atoms, 243 k-points): 27 s (1 k-point for the optics, 26 empty bands) and 3.8 min (54 empty bands, k·p interpolation between the k-points) on 4 vCPUs (AMD EPYC).", "Together these used 27 vCPU-minutes."]}}